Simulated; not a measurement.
{"formula": "Ti0.5Ta0.5Fe2", "space_group": "P6_3/mmc", "property": "random alloy", "of": {"alloy": "Ti1-xTaxFe2", "x": 0.5}, "method": {"name": "r²SCAN on a special quasirandom cell of 48 atoms, at 0 K and without the entropy of mixing", "program": "The DFT code, and icet 4.0 for the arrangement", "known_error": "We have no test on such alloys, and in our tests on eight alloys of two metals, the mixing energy missed the measured or fitted one by 17 meV per atom on average, and by 48 in Cu–Au."}, "notes": ["In our tests on metals, r²SCAN made strong magnets' moments 14% too large on average, and gave moments to many that have no magnetic order, which can also shift a mixing energy.", "Spin–orbit coupling is left out, though it is strong on Ta, and can change or remove the moments, and with them the order and any gap.", "The distances are means over each shared site's 16 nearest atoms.", "The formation energy is relative to ω-Ti (lower in r²SCAN than its usual form), bcc Ta and ferromagnetic bcc Fe.", "r²SCAN puts the magnetic metals Cr, Fe and Co too low in energy beside many of their compounds, so one that has been made can seem unstable, most of all where that element is among its competing phases. In our tests, the formation energies of CoSb, Co₂P, Zr₂Co, HfCo₂, FeGe, FeSi and Cr₃Si lay about 0.1 to 0.2 eV per atom above measured ones, but those of Pt's alloys with Cr or Fe (CrPt₃, FePt, FePt₃ and Fe₃Pt) lay about as far below."], "values": {"mixing_energy_meV_per_atom": 6.8, "interaction_parameter_eV_per_shared_site": 0.082, "formation_energy_eV_per_atom": -0.14, "net_spin_moment_μB_per_atom": 1.27, "mean_sizes_of_spin_moments_in_atomic_spheres_μB": {"Ti": 0.94, "Ta": 0.4, "Fe": 2.48}, "density_g_per_cm3": 9.36, "volume_Å3_per_atom": 13.37, "volume_above_vegards_law_percent": -0.2, "mean_nearest_neighbour_distances_Å": {"Ti–Ti": 2.95, "Ti–Ta": 2.97, "Ti–Fe": 2.84, "Ta–Ta": 2.97, "Ta–Fe": 2.84}}, "structure": {"cell": {"a": 4.846, "c": 7.891}, "sites": [[{"Ti": 0.5, "Ta": 0.5}, "4f", "1/3", "2/3", 0.0599], ["Fe", "2a", 0, 0, 0], ["Fe", "6h", 0.8312, 0.6624, 0.25]], "relaxed_in": "r²SCAN", "starting_structure": "one between the relaxed TiFe2 and TaFe2, both begun in the structure of TiFe2, which is a measured one from the Crystallography Open Database"}, "ground_state": {"method": "r²SCAN", "program": "dft", "energy_above_hull_meV_per_atom": 10}, "notes_on_the_results": {"notes": ["Among measured and predicted phases the hull is of TaFe2 (P6_3/mmc) and TiFe2 (Fd-3m), and lies 3 meV per atom below the end members in this structure, from which the mixing energy is taken.", "The mixing energy takes the end members on the cell's own k-points, and would be 6.8 meV per atom with them on their usual meshes. In our tests on small cells of metals, the k-points left errors of up to 4 meV per atom in the mixing energy.", "The cell's spins were started in the ferrimagnetic order that was found for TiFe2, but any on Ta as they lie in TaFe2. No other start was tried, so a lower state may exist, and a real alloy's spins may be disordered. The mixing energy is taken from each end member's own lowest state, which for TaFe2 is ferromagnetic.", "Of its spins, 8 of the 8 on Ti and 8 of the 8 on Ta ended against the net moment, and none had turned over.", "The structure is the supercell's average, in TiFe2's symmetry, and the atoms lie up to 0.02 Å from its sites. A learned potential took the relaxation's first steps, and DFT finished it.", "The TiFe₂ on the hull lies 7 meV per atom below a measured form, which is in space group P6_3/mmc (COD 1539904).", "Another structure of this formula, one from Alexandria in space group F-43m, lies 3 meV per atom below the crystal, which counts as a tie, and has nearly the same volume."]}, "run_times": {"this_property": ["r²SCAN single point, 14 runs (12 atoms, spin-polarised): from 16 s (75 k-points) to 85 s (320 k-points, light settings) on 4 vCPUs (AMD EPYC), summing to 14 min.", "r²SCAN single point, 22 runs (12 atoms, 320 k-points, spin-polarised, light settings): 42 s to 7.3 min each on 16 vCPUs (AMD EPYC), summing to 74 min.", "r²SCAN relaxation (12 atoms, 320 k-points, spin-polarised, 6 steps): 13 s on 16 vCPUs (AMD EPYC).", "r²SCAN single point, 8 runs (12 atoms, 320 k-points, light settings): from 8 s to 25 s (spin-polarised) on 4 vCPUs (AMD EPYC), summing to 2.4 min.", "r²SCAN single point, 8 runs (spin-polarised): from 12 s (12 atoms, 700 k-points) to 28 s (24 atoms, 160 k-points, light settings) on 16 vCPUs (AMD EPYC), summing to 3.0 min.", "r²SCAN relaxation, with its SCF unconverged (24 atoms, 128 k-points, spin-polarised, 1 step): 4.4 min on 16 vCPUs (AMD EPYC).", "r²SCAN relaxation (24 atoms, 128 k-points, spin-polarised, 7 steps): 28 min on 16 vCPUs (AMD EPYC).", "r²SCAN single point with band energies (12 atoms, 700 k-points, bands at 138 k-points, spin-polarised): 22 s on 16 vCPUs (AMD EPYC).", "The learned potential PET-OMat, first guess at the structure, which DFT may not use (12 atoms): 8 s on 4 vCPUs (Intel Xeon).", "r²SCAN single point, 5 runs (12 atoms): from 12 s (320 k-points, light settings) to 52 s (320 k-points, spin-polarised, light settings) on 4 vCPUs (Intel Xeon), summing to 2.3 min.", "r²SCAN single point, 11 runs (spin-polarised): from 7 s (12 atoms, 700 k-points) to 11 min (48 atoms, 150 k-points) on 16 vCPUs, summing to 15 min.", "r²SCAN relaxation, 4 runs (spin-polarised): from 9 s (12 atoms, 320 k-points, 6 steps) to 2.8 min (48 atoms, 4×4×4 k-mesh, 5 steps) on 16 vCPUs, summing to 4.3 min.", "r²SCAN single point with band energies (12 atoms, 700 k-points, bands at 138 k-points, spin-polarised): 37 s on 16 vCPUs (Intel Xeon).", "The learned potential PET-OMat, relaxations of the shaken end members, with the choice of their supercell (48 atoms): 26 s on 4 vCPUs (Intel Xeon).", "icet and the learned potential PET-OMat, search for a special quasirandom structure, and its relaxation to start DFT from (48 atoms): 27 s on 4 vCPUs (Intel Xeon).", "Together these used 36 vCPU-hours.", "Its runs, timed or not, include those on its pure end members."]}}